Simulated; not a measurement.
{"property": "core-level binding energies and their shifts (XPS)", "surface": "β-Si₃N₄(0001) with 6.0 NH₂ and 6.0 NH per nm²", "species": "ZrCl4 (zirconium tetrachloride), adsorbed whole. Its Zr is bonded to 1 N of the surface. It accepts 3 hydrogen bonds. Within the slab 1 N–H bond opened and 1 N–H bond formed.", "structure_from": "r²SCAN+rVV10 in our DFT code relaxed it, after a search with a learned potential. It's the lowest structure found in which the adsorbate stays whole, and its reactions, which may lead lower, weren't searched for. In that functional it lies at -1.54 eV from the clean slab and the free adsorbate.", "series": ["Core levels after adsorption of compounds of Zr on β-Si₃N₄(0001) with 6.0 NH₂ and 6.0 NH per nm², changing the ligands", "Core levels after adsorption of the compounds MCl4 on β-Si₃N₄(0001) with 6.0 NH₂ and 6.0 NH per nm², changing the central atom M", "Core levels after adsorption of ZrCl4 on NHx-ended nitrides, changing the nitride", "Core levels after adsorption of ZrCl4 on NHx-ended silicon nitride, changing its form and face", "Core levels after adsorption of ZrCl4 on the metals, nitrides and oxides that meet in selective deposition, changing the surface", "Core levels after adsorption of ZrCl4 on β-Si₃N₄(0001), changing how the surface is ended"], "slab": "The slab was cut from the bulk crystal, with five atomic planes. Its lowest layers are held at the bulk's places, and their cut bonds are capped with H. Its top was annealed with the learned potential PET-MAD-S 1.6, and r²SCAN+rVV10 then chose among several forms. Here its cell has 45 Si, 69 N, 45 H, Zr and 4 Cl in all, on 1.50 nm², which makes 0.67 of the added species per nm². The crystal's own narrow channels run straight through the slab, to its held back.", "definition": "A binding energy is the energy that takes one electron out of that atom's core shell, with the other electrons relaxed and the nuclei held, as in the main line of an X-ray photoelectron spectrum (XPS). It counts from the clean face's vacuum level, with the substrate's own lines held where they are on the clean face, as spectra are aligned in practice. A measured spectrum counts from the sample's Fermi level, and so lies several eV lower, so it's the distances between the lines here, the substrate's included, that compare with one. A shift is this line less the other, so that a positive one is a higher binding energy. Its initial-state part is the change in the depth of the shell's Kohn–Sham level without a hole, and its final-state part is the rest, which is negative where the hole is better screened. Satellites, multiplets and vibrations are left out.", "method": "Plane-wave PAW DFT in VASP 6.6.1, in r²SCAN, HSE06 and PBEsol, all on that one structure, with a cutoff of 450 eV, real-space projectors, Gaussian smearing of 0.05 eV, the Γ point, and the Coulomb kernel cut off across the vacuum. The PAW files are Si_GW, N_GW, H, Zr_sv and Cl_GW. Each energy is the difference of two self-consistent total energies, with and without the hole (ΔSCF). The hole is spherical and has no spin, and the rest of the core is frozen. The runs have no spin. The electron leaves the slab. Our own classical correction turns the thin slab, with a hole in every cell, into a thick solid with one hole. It treats the hole as a charge in a layered dielectric (after Komsa and Pasquarello, Phys. Rev. Lett. 110, 095505, 2013), whose permittivity is the slab's own answer to a field in r²SCAN. With a hole the bands' fillings are held, with few or no empty bands, so VASP's warnings of too few bands and of their order are expected. The energy is minimised until a step gains under 3 meV, or for at most 16 steps (twice, if those still gain over 30), in PBEsol from the ground state's orbitals, and then in each other functional from the last one's. That aims at the state which grows out of the ground state, though where the hole pulls an empty level down, electrons can drift into it. Charges are Bader's, from critic2, and count the hole's own. They're only a rough guide to a shift, since a hole makes its atom's basin swell, and the border between two atoms of one element moves easily. So a species' gain of Bader electrons overstates what the hole draws from the slab, most of all where its atom is bonded to the surface. A bond here is a distance within about 0.4 Å of the sum of two covalent radii.", "scale": "The calculation gives only differences, so each functional is made to match one measured line of each element, which no shift depends on: Zr 3d5/2 at 178.8 eV from the Fermi level in zirconium (as given by the X-Ray Data Booklet), with HSE06 made to match r²SCAN on ZrCl4 gas instead; Cl 2p3/2 at 207.39 eV in HCl gas (as given by Beach, 1985); N 1s at 405.52 eV in NH3 gas (as given by Jana and Herbert, 2023); Si 2p3/2 at 107.1 eV in SiH4 gas (our estimate from the 107.3 eV that Ozaki et al., 2016 give for Si 2p, which we take for the doublet's centre). ", "known_errors": "Our lab check was on OH, water and small molecules on oxides, half of them on TiO₂. r²SCAN missed 14 measured shifts between two lines of one element in one sample by 0.30 eV on average, or 11% of their mean size (HSE06 by 0.31 eV and PBEsol by 0.29 eV), and by 1.1 at most, and had the right sign in 14 of the 14 of 0.2 eV or more. It missed 4 distances between lines of unlike elements by 0.34 eV on average, or 0.16% (HSE06 by 0.26 eV and PBEsol by 0.53 eV), and by 0.5 at most. That met our own marks. It had no case like this one, with such a species on this sort of substrate, so these values' errors may be larger. A transition metal's own line in a compound is less sure: r²SCAN missed 6 measured shifts of Ti, Cr, Fe and Co between gases by 0.45 eV on average, or 18% (HSE06 by 0.30 eV). The scale of Zr is set in a metallic crystal, and carries over to other materials less well. On such scales r²SCAN's binding energies of gases were off from measurements by -0.1 to +0.1 eV for Sn, -1.2 to -0.3 eV for Ti, -1.1 to -0.3 eV for Cr, +0.3 to +0.4 eV for Fe and +0.2 to +0.9 eV for Co (at most 0.3%), and no other element was tested. A distance between such a line and another element's has that error too, and shifts between like compounds should be surer. On the molecules by which we chose the PAW files, r²SCAN's shifts differed on average from those of all-electron PySCF, whose whole core relaxes, by 0.05 eV for Zr (2%; 4 molecules; 0.05 eV in the final-state part alone), 0.09 eV for Cl (3%; 7 molecules; 0.03 eV in the final-state part alone), 0.04 eV for N (1%; 8 molecules; 0.02 eV in the final-state part alone) and 0.18 eV for Si (7%; 6 molecules; 0.11 eV in the final-state part alone). In tests on a few insulators and semiconductors, a line moved by 0.03 eV on average and 0.16 at most with the holes twice as far apart, at the same coverage (21 holes, in PBEsol); by 0.03 eV on average and 0.10 at most with a thicker slab (9 holes, in PBEsol); by 0.01 eV on average and 0.08 at most with a finer k-mesh (15 holes, in PBEsol); by 0.03 eV on average and 0.13 at most with a cutoff of 600 eV and exact projectors (9 holes, in r²SCAN). Between our thin slabs of one compound, the distance of the substrate's own lines from each other varies by up to about 0.4 eV (0.7 in SrTiO₃). No shift of a surface species from a free molecule was checked against measurements, and such a one also has the error of the face's vacuum level. The lines are for this coverage, and include the field of the species in the other cells. In three PBEsol tests outside metals, a quarter of the coverage moved a line by 0.14 to 0.37 eV, or 14 to 27% of the species' change to the vacuum level. A line also depends on its structure: bonds 0.02 Å shorter moved one molecule's Hf 4f by 0.22 eV.", "substrate": {"about": "Its own lines are of a hole on one atom near the clean slab's middle, which is only 4 Å under its outermost atoms, moved by their initial-state shifts to the mean of that element's atoms there.", "binding_energy_eV": {"Si 2p3/2": {"r²SCAN": 104.67, "HSE06": 104.68, "PBEsol": 104.55}, "N 1s": {"r²SCAN": 400.42, "HSE06": 400.44, "PBEsol": 400.55}}, "standard_deviation_of_those_atoms'_levels_in_r²SCAN_eV": {"Si": 0.05, "N": 0.1}, "electronic_permittivity_in_the_slab's_middle_in_r²SCAN": 4.1, "change_of_the_vacuum_level_from_the_clean_face's_in_r²SCAN_eV": 1.89}, "lines": [{"line": "Zr 3d5/2", "atom": "Zr1", "which_is": "Zr in ZrCl4, bonded to 4 Cl, and to N of the surface", "atoms_like_it_with_itself": 1, "bond_lengths_ang": {"Cl": [2.42, 2.43, 2.44, 2.54], "surface N": [2.0]}, "height_over_the_clean_face's_outermost_heavy_atom_ang": 2.0, "binding_energy_eV": {"r²SCAN": 185.45, "HSE06": 185.45, "PBEsol": 185.06}, "shifts": [{"from": "free ZrCl4's Zr bonded to 4 Cl", "eV": {"r²SCAN": -3.9, "HSE06": -3.9, "PBEsol": -3.89}, "initial-state_part_in_r²SCAN_eV": -2.73, "final-state_part_in_r²SCAN_eV": -1.17}], "in_r²SCAN": {"bader_charge_without_and_with_the_hole_e": [2.4, 2.33], "species'_gain_of_bader_electrons_with_the_hole": 0.4, "correction_for_the_hole's_images_already_included_eV": 2.34}}, {"line": "Cl 2p3/2", "atom": "Cl2", "which_is": "Cl in ZrCl4, bonded to Zr", "atoms_like_it_with_itself": 4, "bond_lengths_ang": {"Zr": [2.42]}, "height_over_the_clean_face's_outermost_heavy_atom_ang": 2.6, "binding_energy_eV": {"r²SCAN": 202.05, "HSE06": 202.05, "PBEsol": 202.1}, "shifts": [{"from": "free ZrCl4's Cl bonded to Zr", "eV": {"r²SCAN": -3.95, "HSE06": -3.97, "PBEsol": -3.91}, "initial-state_part_in_r²SCAN_eV": -2.99, "final-state_part_in_r²SCAN_eV": -0.96}], "in_r²SCAN": {"bader_charge_without_and_with_the_hole_e": [-0.68, 0.05], "species'_gain_of_bader_electrons_with_the_hole": 0.16, "range_of_the_like_atoms'_initial-state_shifts_from_this_one_eV": [-0.15, 0.07], "correction_for_the_hole's_images_already_included_eV": 2.44}}, {"line": "N 1s", "atom": "N3", "which_is": "surface N bonded to H and Si, and to Zr of the species", "atoms_like_it_with_itself": 1, "bond_lengths_ang": {"H": [1.03], "Si": [1.71], "species Zr": [2.0]}, "hydrogen_bonds": ["donated to N, 1.91 Å from the H"], "height_over_the_clean_face's_outermost_heavy_atom_ang": 0.0, "binding_energy_eV": {"r²SCAN": 400.56, "HSE06": 400.58, "PBEsol": 400.67}, "shifts": [{"from": "the substrate's own line", "eV": {"r²SCAN": 0.14, "HSE06": 0.15, "PBEsol": 0.12}, "initial-state_part_in_r²SCAN_eV": 0.15, "final-state_part_in_r²SCAN_eV": -0.01}], "in_r²SCAN": {"bader_charge_without_and_with_the_hole_e": [-1.78, -1.48], "correction_for_the_hole's_images_already_included_eV": 2.2}}, {"line": "N 1s", "atom": "N4", "which_is": "surface N bonded to 3 H and Si", "atoms_like_it_with_itself": 1, "bond_lengths_ang": {"H": [1.02, 1.04, 1.04], "Si": [1.83]}, "hydrogen_bonds": ["donated to N, 1.88 Å from the H", "donated to Cl, 2.13 Å from the H"], "height_over_the_clean_face's_outermost_heavy_atom_ang": 0.0, "binding_energy_eV": {"r²SCAN": 404.5, "HSE06": 404.57, "PBEsol": 404.35}, "shifts": [{"from": "the substrate's own line", "eV": {"r²SCAN": 4.08, "HSE06": 4.13, "PBEsol": 3.79}, "initial-state_part_in_r²SCAN_eV": 3.08, "final-state_part_in_r²SCAN_eV": 1.0}], "in_r²SCAN": {"bader_charge_without_and_with_the_hole_e": [-1.53, -1.45], "correction_for_the_hole's_images_already_included_eV": 2.11}}], "agreement_of_the_functionals": {"shifts_whose_sign_they_agree_on": 4, "shifts_whose_sign_they_disagree_on": 0, "their_mean_span": "0.11 eV, or 4% of the shifts' mean size"}, "clean_face's_top_atoms'_binding_energies_in_r²SCAN_eV": ["N bonded to 2 H and Si, 0.0 Å deep: 402.16", "N bonded to H and 2 Si, 1.5 Å deep: 400.95", "N bonded to 3 Si, 1.2 Å deep: 400.59", "N bonded to 3 Si, 2.9 Å deep: 400.64"], "structure": {"about": "In Å, with z along the outward normal. The atoms with lines are numbered, and the rest of the species and the slab's nearest atoms follow.", "cell_ang": [[13.158, 0.0, 0.0], [-6.579, 11.395, 0.0], [0.0, 0.0, 22.0]], "atoms": ["Zr1 0.00 0.00 0.00", "Cl2 1.13 -2.06 0.59", "N3 -0.16 -0.08 -1.99", "N4 2.30 3.46 -1.98", "Cl 2.28 1.11 0.13", "Cl -0.86 2.13 0.79", "Cl -2.13 -1.07 0.51", "H 1.71 4.25 -1.74", "H -0.30 -1.08 -2.22", "H 3.24 3.82 -2.20", "H 2.31 2.80 -1.18", "Si -0.64 0.81 -3.38", "Si 1.68 2.60 -3.48", "H -1.62 3.34 -1.12", "H 2.08 0.46 -2.73", "H 3.91 0.51 -1.69", "H -3.45 -0.18 -1.69", "H 1.59 -4.11 -1.16", "N 0.01 2.41 -3.23", "N 4.24 4.82 -3.44", "N 2.42 1.08 -3.46", "N 0.04 -2.48 -3.47", "H 0.83 -2.59 -2.82", "N -2.33 1.01 -3.47", "N -0.20 -0.02 -4.85", "H 3.98 5.61 -2.84", "N 2.25 3.42 -4.87", "H -2.51 -3.05 -1.73", "H -2.71 1.60 -2.73", "H 0.16 5.69 -2.65", "N 0.04 5.11 -3.48"]}, "run_times": ["the ground state of a slab in VASP, in PBEsol and then r²SCAN and then HSE06, with its answer to a field (164 atoms): 786 s on 16 vCPUs (AMD EPYC).", "a core hole of a slab in VASP, in PBEsol and then r²SCAN and then HSE06, 4 runs (164 atoms): 753 to 989 s each on 16 vCPUs (AMD EPYC, Intel Xeon)."]}